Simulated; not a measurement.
{"formula": "NaIn(SeO3)2", "space_group": "Pnma", "property": "Bader charges", "method": {"name": "r²SCAN, with Bader's analysis of the density", "program": "our DFT code", "known_error": "In our tests on over 100 crystals, our DFT code's and VASP's mean charges of an element differed by 0.01 e in the median, and by about 0.3 e at most, in perchlorates, where our DFT code's match a calculation with all the electrons."}, "notes": ["A Bader charge is not an oxidation state: in a salt it's usually smaller, and in an alloy it also counts how the atoms share the space.", "Our own script averages the atoms' charges, and gives any maximum of the density on a bond between two like atoms of a non-metal or metalloid to those atoms.", "The remaining notes are on the crystal's structure and ground state.", "The gap in r²SCAN is typically 20 to 30% too narrow, by our tests."], "values": {"mean_charges_e": {"Na": 0.91, "In": 2.07, "Se": 2.07, "O": -1.19}, "mean_basin_volumes_Å3": {"Na": 9.7, "In": 11.6, "Se": 15.6, "O": 15.4}}, "structure": {"cell": {"a": 12.835, "b": 5.496, "c": 8.246}, "sites": [["Na", "4c", 0.107, 0.25, 0.0146], ["In", "4c", 0.4015, 0.25, 0.1923], ["Se", "4c", 0.2116, 0.25, 0.4895], ["Se", "4c", 0.4309, 0.25, 0.7841], ["O", "4c", 0.3394, 0.25, 0.4348], ["O", "4c", 0.487, 0.25, 0.9704], ["O", "8d", 0.0056, 0.5131, 0.1941], ["O", "8d", 0.2167, 0.0072, 0.618]], "relaxed_in": "r²SCAN", "starting_structure": "a calculated one from the Materials Cloud three-dimensional crystals database, as copied in the data set Massive Atomic Diversity"}, "ground_state": {"method": "r²SCAN", "program": "our DFT code", "energy_above_hull_meV_per_atom": 0, "magnetic_order": "none"}, "run_times": {"this_property": ["Our DFT code, r²SCAN single point with Bader charges (40 atoms, 105 k-points): 27 s on 16 vCPUs (AMD EPYC)."]}}